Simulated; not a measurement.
{"formula": "Ti6Pd5Pt", "space_group": "Cmmm", "property": "electric field gradients and quadrupole couplings", "method": {"name": "r²SCAN", "program": "our DFT code", "known_error": "These runs use our DFT code's usual PAW data, as the ground state did."}, "notes": ["The gradients are for atoms at rest. Vzz is the tensor's principal value of largest size. A coupling is the size of eQVzz/h, for the isotope's tabulated quadrupole moment Q (Stone, IAEA, INDC(NDS)-0833, 2021). A site's number counts its element's sites in the structure's order.", "Spin–orbit coupling is left out, which can move the gradients at and beside Pt. In our tests it moved some heavy elements' by next to nothing, and Bi's in Bi₂Se₃ by over half.", "We haven't compared a gradient at Pt with measurement, so the known error doesn't cover it.", "The gradients are those of the magnetic state, whose order, uneven filling of the orbitals or slight distortion can give a site a gradient or an asymmetry that the structure's symmetry forbids. Where it makes a site's atoms differ, the largest is given. An NQR line leaves out the hyperfine field of that order, which would split it.", "The remaining notes are on the crystal's structure and ground state.", "r²SCAN can give a metal moments that are too large, or that the real one lacks, and can choose the wrong order."], "caution": "Some of these results are doubtful; see the notes after them.", "structure": {"cell": {"a": 4.007, "b": 12.02, "c": 7.683}, "sites": [["Ti", "4k", 0, 0, 0.2518], ["Ti", "8n", 0, 0.3339, 0.2504], ["Pd", "2b", 0.5, 0, 0], ["Pd", "4i", 0, 0.1666, 0], ["Pd", "4j", 0, 0.1675, 0.5], ["Pt", "2c", 0.5, 0, 0.5]], "relaxed_in": "r²SCAN", "starting_structure": "a calculated one from the Alexandria database"}, "values": {"sites": {"Ti1": {"Vzz_1e21_V_per_m2": -0.59, "asymmetry": 0.83, "isotope": "49Ti", "quadrupole_coupling_size_MHz": 3.5, "highest_NQR_line_MHz": 0.696}, "Ti2": {"Vzz_1e21_V_per_m2": 0.59, "asymmetry": 0.79, "isotope": "49Ti", "quadrupole_coupling_size_MHz": 3.5, "highest_NQR_line_MHz": 0.701}, "Pd1": {"Vzz_1e21_V_per_m2": 1.13, "asymmetry": 0.34, "isotope": "105Pd", "quadrupole_coupling_size_MHz": 18.1, "highest_NQR_line_MHz": 5.31}, "Pd2": {"Vzz_1e21_V_per_m2": -0.48, "asymmetry": 0.3, "isotope": "105Pd", "quadrupole_coupling_size_MHz": 7.67, "highest_NQR_line_MHz": 2.26}, "Pd3": {"Vzz_1e21_V_per_m2": 0.38, "asymmetry": 0.25, "isotope": "105Pd", "quadrupole_coupling_size_MHz": 6.03, "highest_NQR_line_MHz": 1.79}, "Pt": {"Vzz_1e21_V_per_m2": -7.4, "asymmetry": 0.03, "Vzz_axis": "along c"}}}, "ground_state": {"method": "r²SCAN", "program": "our DFT code", "energy_above_hull_meV_per_atom": 26, "magnetic_order": "antiferromagnetic"}, "notes_on_the_results": {"notes": ["By Löwdin's projections in our DFT code, Pt's d orbitals hold 8.93 electrons, and dxy + dx²−y² − (dxz + dyz)/2 − dz² is +0.06, with z along the axis of Vzz. These counts move charge from anions to cations, so they compare only between sites with like neighbours, and to about 0.03 electron. A positive imbalance makes Vzz more positive, but uneven p orbitals, which aren't counted, often outweigh it.", "The gradient at Pd1, Pd2, Pd3 and Pt is what is left of large parts that cancel. In our repeats of gradients over 0.3 × 10²¹ V/m² that passed our other checks, our DFT code's and VASP's sizes differed by over a quarter at 3 of 36 sites of Pd.", "At Ti1, Ti2, Pd1, Pd2 and Pd3, a coarser mesh of k-points may change the gradient by up to a quarter, or by 0.04 × 10²¹ V/m² where it is small.", "Where the asymmetry is near 1, Vzz's sign and axis say little."]}, "run_times": {"this_property": ["Our DFT code, r²SCAN single point with electric field gradients (12 atoms, 1,120 k-points, spin-polarised): 2.4 min on 16 vCPUs (Intel Xeon).", "Our DFT code, r²SCAN single point with electric field gradients on a coarser k-mesh as a check (12 atoms, 480 k-points, spin-polarised): 3.8 min on 4 vCPUs (Intel Xeon).", "Our DFT code, r²SCAN single point (12 atoms, 480 k-points, spin-polarised): 1.8 min on 16 vCPUs (Intel Xeon).", "Together these used 81 vCPU-minutes."]}}